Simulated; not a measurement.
{"formula": "TiNI", "space_group": "Pmmn", "property": "lattice thermal conductivity", "of": {"temperature_K": 300}, "method": {"name": "the phonons' Boltzmann equation with three-phonon, four-phonon and isotope scattering but none by electrons, and wave-like tunnelling between branches, on forces from r²SCAN+rVV10", "program": "The DFT code, phono3py 4.13 and FourPhonon 1.3, with our own scripts for the force constants", "known_error": "In our test of r²SCAN+rVV10 near 300 K on 14 crystals of layers or chains, and none of molecules, it was typically a factor of 1.4 from the measured value, and mostly too high. None of those was a metal or a magnet, or held hydrogen."}, "notes": ["The conductivity is a mean over directions, for the perfect lattice as it is at 0 K, whether or not that survives to this temperature.", "The force constants were fitted to the forces in 156 randomly displaced supercells, without the long-range forces of Born charges, which need a gap.", "Across weak bonds the value is the least sure: in three layered crystals, other random supercells moved it by 11 to 24%, and the ratio of the best direction to the worst by up to 37%.", "The strongest bonds set the cubic forces' share, which says little of a loosely held atom.", "The carriers' medians are weighted by the heat that each mode carries, and that of the free path needn't be the product of the other two. These medians follow whichever modes still carry the heat, so more scattering can raise them.", "The carriers' speed along a direction is only its part that way, and the figures that name no direction are of the mean.", "Branches are counted from the lowest at each wavevector.", "The phonons' mesh has 2,023 wavevectors, and a listed mode's share of the heat is that of all its equivalent wavevectors together. The modes nearest Γ also stand for the longer waves that the mesh misses, so their shares, and those of the lowest frequencies, depend on the mesh.", "Tunnelling between branches is in the conductivity, and is left out of the shares of the heat and of the medians.", "The grains' walls are taken to scatter every phonon. The values by axis within one grain include tunnelling.", "The heat capacity and the diffusivity too are the vibrations' alone.", "The supercells' electrons are smeared by 0.2 eV, which weakens any anomaly that comes from the Fermi surface.", "Wavevectors q are in the reciprocal axes of the conventional cell.", "The values leave out spin–orbit coupling."], "caution": "The crystal's structure or ground state is in some doubt; see the notes after the results.", "structure": {"origin_choice": 2, "cell": {"a": 3.521, "b": 3.928, "c": 9.026}, "sites": [["Ti", "2a", 0.25, 0.25, 0.0777], ["N", "2b", 0.25, 0.75, 0.0342], ["I", "2b", 0.25, 0.75, 0.6796]], "relaxed_in": "r²SCAN+rVV10", "starting_structure": "a measured one from the Crystallography Open Database"}, "values": {"conductivity_W_per_m_K": 9.7, "conductivity_by_axis_W_per_m_K": {"a": 13, "b": 14, "c": 1.5}, "isotopically_pure_conductivity_W_per_m_K": 9.8, "conductivity_in_100_nm_grains_W_per_m_K": 6.5, "conductivity_by_axis_within_one_100_nm_grain_W_per_m_K": {"a": 8.7, "b": 10, "c": 0.54}, "frequency_below_which_heat_is_carried_in_100_nm_grains_cm-1": {"50%": 88, "90%": 465}, "percent_of_heat_by_the_lowest_three_branches_in_100_nm_grains": 45, "lattice_thermal_diffusivity_mm2_per_s": 5.9, "isochoric_heat_capacity_MJ_per_m3_K": 1.64, "heat_carriers": {"median_free_path_nm": 29, "median_speed_km_per_s": 2.8, "median_lifetime_ps": 14, "percent_of_heat_capacity_that_carries_half_the_heat": 4.0}, "heat_carriers_along_the_best_direction": {"median_speed_km_per_s": 2.1, "median_lifetime_ps": 14, "percent_of_heat_capacity_that_carries_half_the_heat": 3.3}, "heat_carriers_along_the_worst_direction": {"median_speed_km_per_s": 1.6, "median_lifetime_ps": 91, "percent_of_heat_capacity_that_carries_half_the_heat": 0.05}, "frequency_below_which_heat_is_carried_cm-1": {"50%": 56, "90%": 412}, "percent_of_heat_by_frequency_cm-1": {"0 to 100": 69, "100 to 200": 14, "200 to 300": 3, "300 to 400": 4, "400 to 500": 5, "500 to 600": 3, "over 600": 2}, "percent_of_heat_by_branch": {"1": 17, "2": 20, "3": 23, "4": 7, "5": 4, "6": 4, "7 to 18": 25}, "modes_that_carry_the_most_heat": [{"branch": 3, "at": "q = (1/17, 0, 1/7)", "equivalent_wavevectors": 4, "frequency_cm-1": 34, "speed_km_per_s": 5.3, "lifetime_ps": 91, "percent_of_heat": 3.1}, {"branch": 3, "at": "q = (1/17, 0, 0)", "equivalent_wavevectors": 2, "frequency_cm-1": 32, "speed_km_per_s": 5.7, "lifetime_ps": 110, "percent_of_heat": 2.7}, {"branch": 2, "at": "q = (0, 1/17, 0)", "equivalent_wavevectors": 2, "frequency_cm-1": 19, "speed_km_per_s": 3.5, "lifetime_ps": 220, "percent_of_heat": 1.8}, {"branch": 2, "at": "q = (1/17, 0, 0)", "equivalent_wavevectors": 2, "frequency_cm-1": 20, "speed_km_per_s": 3.0, "lifetime_ps": 260, "percent_of_heat": 1.7}, {"branch": 3, "at": "q = (1/17, 1/17, 1/7)", "equivalent_wavevectors": 8, "frequency_cm-1": 41, "speed_km_per_s": 3.9, "lifetime_ps": 52, "percent_of_heat": 1.7}, {"branch": 3, "at": "q = (0, 1/17, 1/7)", "equivalent_wavevectors": 4, "frequency_cm-1": 30, "speed_km_per_s": 4.4, "lifetime_ps": 67, "percent_of_heat": 1.5}, {"branch": 2, "at": "q = (0, 1/17, 1/7)", "equivalent_wavevectors": 4, "frequency_cm-1": 22, "speed_km_per_s": 3.2, "lifetime_ps": 110, "percent_of_heat": 1.3}, {"branch": 3, "at": "q = (1/17, 1/17, 0)", "equivalent_wavevectors": 4, "frequency_cm-1": 40, "speed_km_per_s": 4.0, "lifetime_ps": 64, "percent_of_heat": 1.2}], "heat_capacity_weighted_anharmonic_linewidth_percent_of_frequency": 2.0, "cubic_forces_at_classical_thermal_displacements_percent_of_harmonic": 15, "four_phonon_percent_of_heat_carrying_phonons_scattering": 11, "tunnelling_percent_of_conductivity": 1}, "ground_state": {"method": "r²SCAN+rVV10", "program": "dft", "energy_above_hull_meV_per_atom": 0, "magnetic_order": "none"}, "notes_on_the_results": {"notes": ["In r²SCAN+rVV10 the crystal has no gap, or one of under 0.1 eV. Heat that electrons carry, which is most of a good metal's, is left out, and so is their scattering of phonons. In our test, InAs, InSb and black phosphorus, whose calculated gaps are under 0.1 eV, came within 13% of their measured conductivities. Cu, TiC and θ-TaN came within 15% of the lattice's part in published calculations that have that scattering, but W was 4 times as high. Al was about 2 to 3.5 times as high as published even without it. TiN, HfN, TaC and NbC, which were checked for their high values, were 4 to 9 times as high as published lattice parts.", "The conductivity would be 23% higher without four-phonon scattering, and 10% lower in the relaxation-time approximation. The rise without four-phonon scattering is more than those collisions' share suggests, partly since it rests on modes with little other scattering, which are sampled coarsely.", "Our own correction for the longest sound waves, which phono3py's mesh samples poorly, gives 9% of the conductivity.", "By the fitted force constants, the lowest optical mode at Γ is 52 cm⁻¹, moving the atoms mostly along b, with 100% of its kinetic energy on I; and the lowest mode of the waves that double the cell, at q = (1/2, 0, 0), is 23 cm⁻¹, moving the atoms mostly along b, with 100% of its kinetic energy on I. Under 40 cm⁻¹ the fit can be off by tens of cm⁻¹, and can hide a weak instability. A mode can be low because its atoms are heavy, so these shares needn't show which atom is held most loosely.", "A separate calculation of its harmonic spectrum, by frozen waves, found no imaginary mode at its own wavevectors.", "The remaining notes are on the crystal's structure and ground state.", "In r²SCAN+rVV10, a gap as narrow as this crystal's is often half the real one, or less."]}, "run_times": {"this_property": ["Drawing of randomly displaced supercells: 1 s on 4 vCPUs (AMD EPYC).", "r²SCAN+rVV10 single point, 160 runs: from 7 s (18 atoms, 45 k-points) to 37 s (30 atoms, 72 k-points) on 16 vCPUs (AMD EPYC), summing to 47 min.", "phono3py and FourPhonon, phonon Boltzmann transport with three-phonon scattering and randomly sampled four-phonon processes, after a fit of force constants to given forces (6 atoms, 2,023 three-phonon q-points): 4.3 min on 16 vCPUs (AMD EPYC).", "Together these used 14 vCPU-hours."]}}